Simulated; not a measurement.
{"material": "amorphous Hf₀.₅Mg₀.₅O₁.₂₉N₀.₁₄ on GaN", "family": "amorphous insulators on GaN and silicon carbide", "design": {"channel": "GaN", "host": "Mg", "guest": "Hf", "share": 0.5, "nitrogen": 0.1}, "what": "one cell of amorphous Hf₀.₅Mg₀.₅O₁.₂₉N₀.₁₄", "formula": "Hf23Mg23N6O60", "method": "Quenched from the melt with the learned potential PET-MAD, which also gave the vibrations, and relaxed with its cell in r²SCAN (our DFT code). The gap with vibrations is from one snapshot, so its difference from the gap at rest is noisy. A gap is at Γ. It passes over one filled level for every 20 anions, and up to as many empty ones that are spread over fewer than ten atoms. The optical permittivity is from r²SCAN in VASP.", "check_against_measurements": {"summary": "Barriers for holes were compared with 18 photoemission values from three groups, mostly of simple oxides on GaN. A change of insulator within one group's values was 0.63 eV off, against 1.03 eV for predicting no change, but among the metal oxides alone it was hardly better than predicting no change. Barriers for electrons failed the same check (1.6 eV off, no better than no change), and oxynitrides, the interface's own dipole and the other properties are unchecked.", "properties": {"barrier for holes": {"bar": "missed, with an error in a change of 0.63 eV, where 0.5 was allowed and predicting no change gives 1.03", "least_change_taken_as_resolved": "0.65 eV"}}, "failed": {"barrier for electrons": "an error in a change of 1.63 eV, against a bar of 0.50 and 1.60 for predicting no change"}}, "known_limit": "Against 12 measured cases on GaN and SiC, ten of this method's conduction edges were within about 0.8 eV, as often high as low. MgO's was about 3 eV too low, and that of an oxide of Al and Ti 1.5 eV too high. So a change in the barrier for electrons between insulators was no better than predicting none.", "caveats": ["By our own rule, a cell is partly crystallised if its cations' strongest Bragg peak is over half a perfect crystal's. Glassy ones have 0.15 to 0.4 of it, and some lie between.", "The hybrid's gaps of these glasses can miss those of real films by about 2 eV either way. Silica's is 9.9 eV against a measured 8.9 (Afanas'ev and Stesmans, 2000), and MgO's barriers on GaN are 2.3 eV for holes and 0.1 for electrons, against a measured 1.2 and 2.8 (Supardan and colleagues, 2019)."], "quench_ps": 14.4, "partly_crystallised": false, "density_g_cm3": 6.597, "optical_permittivity_zz": 3.728, "gap_ev": {"r2scan": 3.79, "hse06": 4.645, "dielectric_dependent_pbe0": 5.534, "dielectric_dependent_pbe0_with_vibrations": 5.448}, "cations": {"Hf": {"anions_around": 5.913, "median_bond_angstrom": 2.09}, "Mg": {"anions_around": 4.87, "median_bond_angstrom": 2.059}}, "largest_force_left_ev_angstrom": 0.042, "structure_from_learned_potential": {"lattice_angstrom": [[11.281, 0.0, 0.0], [0.0, 11.281, 0.0], [0.0, 0.0, 11.281]], "sites_fractional": [["Hf", 0.207, 0.4569, 0.857], ["O", 0.567, 0.9412, 0.861], ["Mg", 0.928, 0.786, 0.4092], ["O", 0.3219, 0.1551, 0.7887], ["Mg", 0.9739, 0.2731, 0.6693], ["Hf", 0.2232, 0.0124, 0.7627], ["Hf", 0.2666, 0.3389, 0.1387], ["O", 0.8604, 0.939, 0.8134], ["O", 0.3766, 0.9064, 0.7027], ["N", 0.2558, 0.5507, 0.66], ["O", 0.9543, 0.1992, 0.5131], ["Hf", 0.8201, 0.8698, 0.6471], ["Mg", 0.9096, 0.4165, 0.8552], ["O", 0.97, 0.6789, 0.7082], ["O", 0.471, 0.6876, 0.7056], ["O", 0.159, 0.1376, 0.3821], ["O", 0.475, 0.5312, 0.4578], ["Mg", 0.4948, 0.3434, 0.9326], ["O", 0.3547, 0.8202, 0.3514], ["Hf", 0.4439, 0.6459, 0.3314], ["O", 0.9156, 0.0973, 0.2938], ["O", 0.0908, 0.9306, 0.1236], ["Hf", 0.3602, 0.9197, 0.5225], ["Hf", 0.4098, 0.6252, 0.0173], ["O", 0.268, 0.5947, 0.3503], ["O", 0.5192, 0.5231, 0.8977], ["O", 0.8357, 0.7549, 0.0133], ["O", 0.6025, 0.231, 0.8582], ["O", 0.5496, 0.1312, 0.6525], ["O", 0.3723, 0.2817, 0.2659], ["Mg", 0.6698, 0.2626, 0.6966], ["Mg", 0.2544, 0.1551, 0.9623], ["O", 0.3868, 0.2539, 0.0348], ["O", 0.3307, 0.9851, 0.9323], ["O", 0.2352, 0.0444, 0.5787], ["Hf", 0.7535, 0.0535, 0.1844], ["Hf", 0.8353, 0.2554, 0.3884], ["Mg", 0.1902, 0.869, 0.982], ["Mg", 0.8056, 0.6061, 0.68], ["O", 0.7638, 0.2412, 0.226], ["N", 0.0531, 0.6735, 0.2412], ["O", 0.0754, 0.7333, 0.9984], ["Mg", 0.4798, 0.1768, 0.161], ["Hf", 0.9472, 0.0821, 0.8598], ["O", 0.1255, 0.3614, 0.7165], ["O", 0.0405, 0.6512, 0.4718], ["Hf", 0.08, 0.0609, 0.2431], ["Hf", 0.071, 0.5243, 0.6174], ["Mg", 0.075, 0.7935, 0.6418], ["Mg", 0.5506, 0.8413, 0.7086], ["O", 0.581, 0.7685, 0.2979], ["Hf", 0.6021, 0.0876, 0.4963], ["N", 0.2323, 0.7849, 0.5513], ["O", 0.9766, 0.9025, 0.5604], ["Mg", 0.4851, 0.9352, 0.2973], ["Hf", 0.0383, 0.5111, 0.3308], ["Hf", 0.976, 0.7964, 0.1357], ["O", 0.1184, 0.4336, 0.469], ["Hf", 0.7058, 0.7583, 0.1643], ["O", 0.7412, 0.987, 0.5509], ["O", 0.054, 0.0934, 0.6992], ["O", 0.7395, 0.5795, 0.1472], ["O", 0.6473, 0.0114, 0.3242], ["O", 0.8747, 0.3613, 0.0286], ["O", 0.0915, 0.9147, 0.367], ["O", 0.663, 0.9153, 0.0847], ["O", 0.1162, 0.0514, 0.9113], ["O", 0.3485, 0.7852, 0.0508], ["N", 0.8555, 0.2361, 0.8117], ["O", 0.4361, 0.0098, 0.1547], ["O", 0.883, 0.4232, 0.3305], ["O", 0.1492, 0.1915, 0.1424], ["O", 0.7937, 0.7442, 0.5179], ["O", 0.5365, 0.8824, 0.527], ["Mg", 0.9541, 0.6719, 0.887], ["O", 0.8022, 0.5556, 0.8531], ["Mg", 0.291, 0.2832, 0.6791], ["Mg", 0.5399, 0.3727, 0.4988], ["Mg", 0.2973, 0.477, 0.4841], ["O", 0.5927, 0.4234, 0.6616], ["O", 0.169, 0.3144, 0.9631], ["Mg", 0.3207, 0.1984, 0.4096], ["Mg", 0.0293, 0.3055, 0.0697], ["O", 0.7119, 0.7681, 0.7461], ["O", 0.4292, 0.0611, 0.4199], ["O", 0.1674, 0.8372, 0.79], ["O", 0.3689, 0.3818, 0.8064], ["O", 0.2994, 0.624, 0.8702], ["O", 0.4632, 0.5718, 0.1789], ["O", 0.1011, 0.4271, 0.1843], ["Hf", 0.682, 0.5597, 0.9776], ["Hf", 0.1828, 0.7533, 0.3786], ["O", 0.3659, 0.3198, 0.528], ["O", 0.649, 0.3903, 0.0309], ["Mg", 0.7249, 0.8614, 0.9091], ["N", 0.6804, 0.2524, 0.4787], ["Hf", 0.458, 0.5128, 0.7222], ["O", 0.2768, 0.5002, 0.0483], ["Hf", 0.2971, 0.7266, 0.7173], ["Hf", 0.0638, 0.0571, 0.5164], ["Mg", 0.1163, 0.5806, 0.0775], ["Hf", 0.473, 0.9124, 0.0158], ["N", 0.835, 0.8413, 0.2563], ["O", 0.0472, 0.5185, 0.9107], ["O", 0.8616, 0.0962, 0.0251], ["O", 0.6321, 0.1406, 0.0821], ["Hf", 0.7414, 0.2383, 0.9744], ["Mg", 0.6833, 0.8478, 0.4231], ["O", 0.9144, 0.4492, 0.6597], ["Mg", 0.4924, 0.0952, 0.8071], ["Mg", 0.7805, 0.4111, 0.1741], ["O", 0.5802, 0.7158, 0.0086]]}, "structure_after_r2scan": {"lattice_angstrom": [[11.118, -0.009, 0.042], [-0.009, 11.278, -0.013], [0.042, -0.013, 11.461]], "sites_fractional": [["Hf", 0.2037, 0.4525, 0.8608], ["O", 0.5679, 0.9378, 0.8595], ["Mg", 0.928, 0.7783, 0.3908], ["O", 0.3207, 0.1537, 0.7875], ["Mg", 0.9682, 0.2732, 0.6689], ["Hf", 0.22, 0.0122, 0.7621], ["Hf", 0.2635, 0.3368, 0.1403], ["O", 0.8533, 0.9455, 0.8053], ["O", 0.3768, 0.9059, 0.7026], ["N", 0.2602, 0.5485, 0.6593], ["O", 0.9529, 0.2019, 0.5118], ["Hf", 0.8171, 0.8764, 0.6365], ["Mg", 0.9099, 0.4145, 0.8578], ["O", 0.9773, 0.6681, 0.7093], ["O", 0.4737, 0.6861, 0.7109], ["O", 0.1625, 0.1326, 0.3842], ["O", 0.4795, 0.5322, 0.449], ["Mg", 0.4905, 0.3424, 0.9364], ["O", 0.3548, 0.8217, 0.3539], ["Hf", 0.4441, 0.6462, 0.3274], ["O", 0.9169, 0.0972, 0.2931], ["O", 0.0994, 0.9284, 0.1282], ["Hf", 0.3626, 0.9194, 0.5254], ["Hf", 0.4091, 0.6247, 0.0148], ["O", 0.2652, 0.5939, 0.3482], ["O", 0.5198, 0.5204, 0.8998], ["O", 0.8386, 0.7569, 0.0087], ["O", 0.5988, 0.2291, 0.8651], ["O", 0.559, 0.1325, 0.6548], ["O", 0.3699, 0.2833, 0.2662], ["Mg", 0.6718, 0.2639, 0.7095], ["Mg", 0.2516, 0.1538, 0.9615], ["O", 0.3834, 0.251, 0.0371], ["O", 0.332, 0.9885, 0.9314], ["O", 0.2344, 0.0429, 0.5814], ["Hf", 0.7561, 0.0498, 0.1843], ["Hf", 0.837, 0.2557, 0.3827], ["Mg", 0.1922, 0.871, 0.9813], ["Mg", 0.806, 0.603, 0.6877], ["O", 0.7712, 0.2417, 0.2183], ["N", 0.0435, 0.6747, 0.2454], ["O", 0.0811, 0.7307, 0.0004], ["Mg", 0.4776, 0.1764, 0.1625], ["Hf", 0.9428, 0.0844, 0.8567], ["O", 0.1225, 0.3623, 0.7199], ["O", 0.042, 0.6506, 0.4744], ["Hf", 0.0827, 0.0565, 0.2483], ["Hf", 0.0709, 0.52, 0.6178], ["Mg", 0.0754, 0.7871, 0.6394], ["Mg", 0.5512, 0.8397, 0.7089], ["O", 0.5812, 0.7715, 0.2947], ["Hf", 0.6033, 0.0936, 0.4955], ["N", 0.2365, 0.781, 0.5519], ["O", 0.9832, 0.9093, 0.578], ["Mg", 0.4812, 0.9391, 0.2962], ["Hf", 0.0415, 0.511, 0.3332], ["Hf", 0.9784, 0.7973, 0.132], ["O", 0.121, 0.4323, 0.4694], ["Hf", 0.7041, 0.76, 0.1599], ["O", 0.7497, 0.9986, 0.5392], ["O", 0.0541, 0.104, 0.7011], ["O", 0.743, 0.5817, 0.1468], ["O", 0.6455, 0.0148, 0.3224], ["O", 0.8729, 0.3652, 0.0284], ["O", 0.0832, 0.911, 0.3739], ["O", 0.6608, 0.9152, 0.0818], ["O", 0.1122, 0.047, 0.9106], ["O", 0.3505, 0.7865, 0.0452], ["N", 0.8495, 0.2385, 0.8131], ["O", 0.4298, 0.0095, 0.1552], ["O", 0.8834, 0.4244, 0.3318], ["O", 0.1474, 0.1889, 0.1471], ["O", 0.7977, 0.7569, 0.505], ["O", 0.5418, 0.8844, 0.53], ["Mg", 0.959, 0.6721, 0.8865], ["O", 0.8018, 0.5543, 0.8555], ["Mg", 0.2905, 0.2821, 0.6798], ["Mg", 0.544, 0.3773, 0.5013], ["Mg", 0.3006, 0.4785, 0.4844], ["O", 0.5929, 0.4232, 0.6636], ["O", 0.1619, 0.3111, 0.9651], ["Mg", 0.3224, 0.2021, 0.4106], ["Mg", 0.0223, 0.2961, 0.0747], ["O", 0.7165, 0.7661, 0.7377], ["O", 0.4288, 0.062, 0.4227], ["O", 0.166, 0.8356, 0.7897], ["O", 0.3672, 0.3779, 0.8094], ["O", 0.3005, 0.6197, 0.8688], ["O", 0.462, 0.5756, 0.1756], ["O", 0.0978, 0.4258, 0.1857], ["Hf", 0.6837, 0.5562, 0.9814], ["Hf", 0.1834, 0.7534, 0.3835], ["O", 0.3678, 0.3208, 0.5306], ["O", 0.6434, 0.3894, 0.037], ["Mg", 0.7261, 0.8573, 0.9027], ["N", 0.6775, 0.2563, 0.4652], ["Hf", 0.4563, 0.5113, 0.7286], ["O", 0.2764, 0.4974, 0.0475], ["Hf", 0.2978, 0.7251, 0.7188], ["Hf", 0.063, 0.0598, 0.52], ["Mg", 0.1121, 0.5758, 0.0789], ["Hf", 0.4731, 0.9165, 0.0156], ["N", 0.8342, 0.852, 0.245], ["O", 0.0455, 0.5187, 0.9137], ["O", 0.8644, 0.0986, 0.024], ["O", 0.6298, 0.137, 0.0855], ["Hf", 0.7382, 0.2382, 0.9814], ["Mg", 0.6844, 0.8564, 0.4151], ["O", 0.91, 0.4464, 0.6586], ["Mg", 0.4931, 0.0933, 0.8054], ["Mg", 0.7807, 0.4131, 0.1761], ["O", 0.5844, 0.7123, 0.0063]]}, "run_times": ["r²SCAN and HSE06 on the channel's crystal in our DFT code (4 atoms): 11 s on 16 vCPUs (Intel Xeon).", "melt, quench and vibrations of the glass with PET-MAD, 6 runs (112 atoms): 1,973 to 2,738 s each on 4 vCPUs (AMD EPYC).", "r²SCAN relaxation of the glass in our DFT code, 6 runs (112 atoms): 167 to 360 s each on 16 vCPUs (AMD EPYC, Intel Xeon).", "levels of the glass in our DFT code, once with HSE06 and twice with dielectric-dependent PBE0, 6 runs (112 atoms): 385 to 897 s each on 16 vCPUs (AMD EPYC, Intel Xeon).", "melt and quench of the insulator on the channel with PET-MAD, 10 runs (293 atoms): 694 to 1,931 s each on 16 vCPUs (AMD EPYC, Intel Xeon).", "r²SCAN relaxation of the stack in our DFT code, 10 runs (383 atoms): 465 to 1,426 s each on 16 vCPUs (Intel Xeon)."]}